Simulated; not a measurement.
{"material": "Al0.75Sc0.25N with Ti on 12.5% of the cation sites and compensating vacancies on 4.17% of the cation sites, stress-free", "series": ["Wurtzites with 6 Ti on cation sites and 2 cation vacancies, in a cell of 48 formula units, stress-free: the host changes", "Al0.75Sc0.25N with 6 X on cation sites and 2 cation vacancies, in a cell of 48 formula units, stress-free: the element X changes", "Al0.75Sc0.25N with 3n Ti on cation sites and n cation vacancies, in a cell of 48 formula units, stress-free: the number n changes"], "method": "Plane-wave PAW DFT in our DFT code, with static nuclei, in a neutral periodic cell of 48 formula units, Al28Sc12Ti6N48. Structures were searched with the learned potential PET-MAD, which also proposed the steps, and relaxed on r²SCAN+rVV10's forces at the k-point (¼, ¼, ¼). Values in r²SCAN, PBEsol and LDA are each relaxed again in that functional, on its own lattice, and HSE06's are single points on the r²SCAN+rVV10 structures. Energies, gaps and charges are taken on four k-points that include Γ, after a search for lower electronic states, which also tries spin in the main method, and in the others if the gap is narrow. A gap is between the last filled and the first empty level there, a defect's included. The smooth cutoff is centred at 570 eV, or 510 eV in HSE06. The cell's size and c/a are free, and it keeps its hexagonal or cubic shape. The cations are in one fixed quasi-random arrangement. Coordinations are Hoppe's effective ones, with their weighted bond lengths. PET-MAD tried each compensating vacancy or guest anion on each site in turn, separately in each stress-free phase. The layered structure is the wurtzite's own cell, relaxed with each column's mean buckling held at zero, so it needn't be a minimum. Rock salt and zinc blende have a quasi-random arrangement of their own. Two cells' levels are lined up by the mean electrostatic potential at their N atoms. There is no vibrational, surface or interface energy.", "known_errors": ["The checks against measurements give mean differences, for r²SCAN+rVV10 unless another method is named. Our marks were set beforehand. A value's is in brackets, and changes between compositions or stresses have to be within 50% of their size, with 80% going the right way.", "The lattice constant a, against AlScN and GaScN films: 0.8% off on 13 values (mark 1%); the changes are 31% off; 9 of 9 go the right way. This met our marks.", "The ratio c/a, against AlScN, AlBN, GaScN and ZnMgO films: 0.9% off on 20 values (mark 1.5%); the changes are 33% off; 12 of 12 go the right way. This met our marks.", "The HSE06 gap, against AlScN, AlBN, AlYN and ZnMgO films: 12% off on 13 values (mark 10%); the changes are 39% off; 7 of 8 go the right way. This missed our marks.", "The dopant's share past which rock salt is lower than wurtzite, against where it first appears in films: 33% off on 4 values (mark 25%). This missed our marks. It's 49% against 35 to 40% in AlScN, 37% against 58% in ZnMgO, and 19% against 30% in AlCrN.", "Other dopants weren't checked, nor the effects of vacancies or strain.", "VASP's r²SCAN+rVV10 differs by 1% on 7 energies (of 339 meV per formula unit on average).", "In undoped crystals, on 33 energies (of 350 meV per formula unit on average), the differences from the RPA are 3% for r²SCAN+rVV10, 5% for r²SCAN, 9% for PBEsol, 6% for LDA and 4% for HSE06.", "A doped cell's stress-free phases are searched twice, the second time harder. So a lower form may remain.", "Another quasi-random arrangement of the dopants changed 36 energies between phases by 5% on average, and 27 meV per formula unit at most."], "energy_over_the_wurtzite_phase_meV_per_formula_unit": {"layered hexagonal (held flat)": {"r²SCAN+rVV10": 29.1, "r²SCAN": 36.7, "PBEsol": 3.7, "LDA": -1.9, "HSE06": 27.6, "methods_agree_on_the_sign": "too close to tell"}, "rock salt": {"r²SCAN+rVV10": 32.4, "r²SCAN": 75.0, "PBEsol": -31.5, "LDA": -54.5, "HSE06": 47.1, "methods_agree_on_the_sign": "no"}, "zinc blende": {"r²SCAN+rVV10": 119.2, "r²SCAN": 113.0, "PBEsol": 114.3, "LDA": 126.2, "HSE06": 116.6, "methods_agree_on_the_sign": "yes"}}, "lowest_of_these": {"r²SCAN+rVV10": "wurtzite", "r²SCAN": "wurtzite", "PBEsol": "rock salt", "LDA": "rock salt", "HSE06": "wurtzite"}, "changes": {"from": "AlN with Sc on 25% of the cation sites, stress-free", "the layered hexagonal (held flat) phase's energy over the wurtzite phase's, in meV per formula unit": {"r²SCAN+rVV10": -82.5, "r²SCAN": -85.6, "PBEsol": -71.1, "LDA": -68.3, "HSE06": -82.1, "methods_agree_on_the_sign": "yes"}, "the rock salt phase's energy over the wurtzite phase's, in meV per formula unit": {"r²SCAN+rVV10": -125.3, "r²SCAN": -127.4, "PBEsol": -106.0, "LDA": -107.9, "HSE06": -113.2, "methods_agree_on_the_sign": "yes"}, "the zinc blende phase's energy over the wurtzite phase's, in meV per formula unit": {"r²SCAN+rVV10": 19.4, "r²SCAN": 14.1, "PBEsol": 20.9, "LDA": 29.7, "HSE06": 12.9, "methods_agree_on_the_sign": "yes"}, "the wurtzite phase's gap, in eV": {"r²SCAN+rVV10": -1.48, "r²SCAN": -1.53, "PBEsol": -1.45, "LDA": -1.62, "HSE06": -1.47, "methods_agree_on_the_sign": "yes"}, "the wurtzite phase's last filled and first empty levels, in eV": {"HSE06": [0.81, -0.67]}}, "phases": {"wurtzite": {"search": "PET-MAD relaxed 231 starts, of which 169 kept this phase, and r²SCAN+rVV10 refined 10.", "r²SCAN+rVV10": {"a_A": 3.299, "c_A": 4.776, "c_over_a": 1.448, "mean_u": 0.4192, "least_and_most_buckling_of_a_column_A": [0.13, 0.51], "volume_per_cation_site_A3": 22.51, "by_element": {"Al": {"coordination": 4.0, "bond_A": 1.899, "bader_charge_e": 2.5}, "Ti": {"coordination": 4.0, "bond_A": 1.953, "bader_charge_e": 2.05}, "Sc": {"coordination": 4.2, "bond_A": 2.096, "bader_charge_e": 1.89}, "N": {"coordination": 3.7, "bond_A": 1.938, "bader_charge_e": -2.19}}}, "r²SCAN": {"a_A": 3.3, "c_A": 4.806}, "PBEsol": {"a_A": 3.321, "c_A": 4.685}, "LDA": {"a_A": 3.313, "c_A": 4.563}, "gap_eV": {"r²SCAN+rVV10": 2.45, "r²SCAN": 2.44, "PBEsol": 1.98, "LDA": 1.78, "HSE06": 3.34}, "lowest_sites_found": [{"what": "cation vacancy", "bonded_sites": ["N", "N", "N", "N"], "nearest_dopant_A": 3.1, "nearest_vacancy_A": 5.6}, {"what": "cation vacancy", "bonded_sites": ["N", "N", "N", "N"], "nearest_dopant_A": 3.1, "nearest_vacancy_A": 5.6}]}, "layered hexagonal (held flat)": {"r²SCAN+rVV10": {"a_A": 3.418, "c_A": 4.278, "c_over_a": 1.251, "mean_u": 0.5, "least_and_most_buckling_of_a_column_A": [0.0, 0.0], "volume_per_cation_site_A3": 21.64, "by_element": {"Al": {"coordination": 4.5, "bond_A": 1.962, "bader_charge_e": 2.51}, "Ti": {"coordination": 4.6, "bond_A": 1.977, "bader_charge_e": 2.06}, "Sc": {"coordination": 4.8, "bond_A": 2.105, "bader_charge_e": 1.88}, "N": {"coordination": 4.3, "bond_A": 1.995, "bader_charge_e": -2.19}}}, "r²SCAN": {"a_A": 3.423, "c_A": 4.285}, "PBEsol": {"a_A": 3.423, "c_A": 4.264}, "LDA": {"a_A": 3.397, "c_A": 4.224}, "gap_eV": {"r²SCAN+rVV10": 1.59, "r²SCAN": 1.6, "PBEsol": 1.25, "LDA": 1.22, "HSE06": 2.44}, "last_filled_and_first_empty_levels'_shifts_from_the_wurtzite_phase_eV": {"HSE06": [0.65, -0.24]}}, "rock salt": {"search": "PET-MAD relaxed 171 starts, of which 171 kept this phase, and r²SCAN+rVV10 refined 17.", "r²SCAN+rVV10": {"a_A": 4.198, "volume_per_cation_site_A3": 18.5, "by_element": {"Al": {"coordination": 5.8, "bond_A": 2.053, "bader_charge_e": 2.53}, "Sc": {"coordination": 5.9, "bond_A": 2.162, "bader_charge_e": 1.89}, "Ti": {"coordination": 5.6, "bond_A": 2.059, "bader_charge_e": 2.08}, "N": {"coordination": 5.5, "bond_A": 2.078, "bader_charge_e": -2.21}}}, "r²SCAN": {"a_A": 4.205}, "PBEsol": {"a_A": 4.196}, "LDA": {"a_A": 4.161}, "gap_eV": {"r²SCAN+rVV10": 0.7, "r²SCAN": 0.73, "PBEsol": 0.36, "LDA": 0.3, "HSE06": 1.42}, "last_filled_and_first_empty_levels'_shifts_from_the_wurtzite_phase_eV": {"HSE06": [0.46, -1.46]}, "lowest_sites_found": [{"what": "cation vacancy", "bonded_sites": ["N", "N", "N", "N", "N", "N"], "nearest_dopant_A": 3.0, "nearest_vacancy_A": 5.1}, {"what": "cation vacancy", "bonded_sites": ["N", "N", "N", "N", "N", "N"], "nearest_dopant_A": 3.0, "nearest_vacancy_A": 5.1}]}, "zinc blende": {"search": "PET-MAD relaxed 171 starts, of which 171 kept this phase, and r²SCAN+rVV10 refined 10.", "r²SCAN+rVV10": {"a_A": 4.534, "volume_per_cation_site_A3": 23.3, "by_element": {"Al": {"coordination": 4.0, "bond_A": 1.907, "bader_charge_e": 2.48}, "Sc": {"coordination": 3.9, "bond_A": 2.072, "bader_charge_e": 1.87}, "Ti": {"coordination": 3.7, "bond_A": 1.903, "bader_charge_e": 1.99}, "N": {"coordination": 3.6, "bond_A": 1.934, "bader_charge_e": -2.17}}}, "r²SCAN": {"a_A": 4.542}, "PBEsol": {"a_A": 4.536}, "LDA": {"a_A": 4.499}, "gap_eV": {"r²SCAN+rVV10": 2.02, "r²SCAN": 2.05, "PBEsol": 1.74, "LDA": 1.74, "HSE06": 2.77}, "last_filled_and_first_empty_levels'_shifts_from_the_wurtzite_phase_eV": {"HSE06": [0.15, -0.42]}, "lowest_sites_found": [{"what": "cation vacancy", "bonded_sites": ["N", "N", "N", "N"], "nearest_dopant_A": 3.2, "nearest_vacancy_A": 3.2}, {"what": "cation vacancy", "bonded_sites": ["N", "N", "N", "N"], "nearest_dopant_A": 3.2, "nearest_vacancy_A": 3.2}]}}, "r²SCAN+rVV10_structure_of_the_wurtzite_phase": {"cell_A": [[9.898, 0.0, 0.0], [0.0, 11.429, 0.0], [0.0, 0.0, 9.552]], "fractional_positions": {"Al": "0.9978 0.0041 0.0076; 0.1622 0.2545 0.0252; 0.9956 0.1583 0.2539; 0.9929 0.0004 0.5087; 0.9953 0.1643 0.7607; 0.0014 0.4952 0.0081; 0.1537 0.9205 0.2580; 0.9968 0.5000 0.5013; 0.1588 0.7551 0.5138; 0.9891 0.6698 0.7580; 0.1577 0.9217 0.7548; 0.3340 0.1678 0.2623; 0.5101 0.4060 0.2675; 0.5100 0.2421 0.5027; 0.3361 0.4977 0.0208; 0.5008 0.7518 0.0033; 0.5087 0.9208 0.2615; 0.5079 0.7566 0.5079; 0.5026 0.9134 0.7518; 0.8395 0.2467 0.0066; 0.6682 0.1611 0.2565; 0.6701 0.0010 0.5124; 0.8327 0.2408 0.5091; 0.6745 0.1625 0.7565; 0.8368 0.7523 0.0113; 0.8315 0.9236 0.2583; 0.6762 0.6764 0.7601; 0.8395 0.9172 0.7554", "Ti": "0.1548 0.2533 0.4759; 0.1641 0.4157 0.7352; 0.9999 0.6690 0.2501; 0.8391 0.4165 0.7251; 0.6716 0.4972 0.9774; 0.8298 0.7533 0.4952", "Sc": "0.1580 0.7514 0.9830; 0.3291 0.0036 0.0039; 0.5006 0.2575 0.9910; 0.3301 0.9898 0.4865; 0.3279 0.1654 0.7334; 0.5155 0.4223 0.7011; 0.3335 0.6781 0.2406; 0.3286 0.4972 0.4588; 0.3360 0.6679 0.7378; 0.6713 0.9961 0.9917; 0.8331 0.4090 0.2676; 0.6630 0.6587 0.2417", "N": "0.9935 0.9986 0.2046; 0.1635 0.2270 0.2226; 0.9890 0.1575 0.4528; 0.1506 0.4126 0.4842; 0.9966 0.0034 0.7049; 0.1445 0.2494 0.6909; 0.0018 0.1675 0.9585; 0.1680 0.4178 0.9544; 0.9876 0.5146 0.2028; 0.1524 0.7634 0.2002; 0.0039 0.6637 0.4567; 0.1412 0.9103 0.4552; 0.0012 0.5123 0.7041; 0.1469 0.7573 0.7172; 0.9803 0.6562 0.9542; 0.1526 0.9280 0.9505; 0.3328 0.9979 0.2333; 0.5018 0.2421 0.2153; 0.3351 0.1733 0.4693; 0.5017 0.4002 0.4666; 0.3311 0.9828 0.7091; 0.5167 0.2398 0.7055; 0.3180 0.1781 0.9529; 0.4984 0.4332 0.9403; 0.3623 0.5022 0.2214; 0.5049 0.7681 0.1992; 0.3318 0.6911 0.4730; 0.5181 0.9157 0.4594; 0.3233 0.4941 0.6926; 0.5193 0.7532 0.7057; 0.3418 0.6613 0.9678; 0.4965 0.9072 0.9469; 0.6682 0.0001 0.2097; 0.8331 0.2338 0.2042; 0.6706 0.1602 0.4566; 0.8500 0.4021 0.4875; 0.6714 0.9972 0.7145; 0.8335 0.2383 0.7057; 0.6803 0.1717 0.9513; 0.8474 0.4055 0.9478; 0.6606 0.4810 0.1827; 0.8393 0.7618 0.2128; 0.6698 0.6860 0.4548; 0.8307 0.9229 0.4583; 0.6924 0.5146 0.7452; 0.8345 0.7556 0.7013; 0.6706 0.6760 0.9667; 0.8504 0.9080 0.9515"}}, "run_times": ["one phase's search with PET-MAD, and its r²SCAN+rVV10 relaxations in our DFT code, 6 runs (94 atoms): 635 to 1,855 s each on 8 vCPUs (AMD EPYC).", "one route's r²SCAN+rVV10 relaxations and elastic bands in our DFT code, with starts and steps from PET-MAD (94 atoms): 919 s on 8 vCPUs (AMD EPYC).", "r²SCAN+rVV10 single points in our DFT code, with a search for lower electronic states and Bader charges (94 atoms): 378 s on 16 vCPUs (Intel Xeon).", "the phases, bands and saddle relaxed again in r²SCAN, in our DFT code, with steps from PET-MAD (94 atoms): 433 s on 8 vCPUs (AMD EPYC).", "r²SCAN single points in our DFT code, with a search for lower electronic states (94 atoms): 211 s on 16 vCPUs (AMD EPYC).", "the phases, bands and saddle relaxed again in PBEsol, in our DFT code, with steps from PET-MAD (94 atoms): 383 s on 8 vCPUs (AMD EPYC).", "PBEsol single points in our DFT code, with a search for lower electronic states (94 atoms): 117 s on 16 vCPUs (AMD EPYC).", "the phases, bands and saddle relaxed again in LDA, in our DFT code, with steps from PET-MAD (94 atoms): 293 s on 8 vCPUs (AMD EPYC).", "LDA single points in our DFT code, with a search for lower electronic states (94 atoms): 80 s on 16 vCPUs (AMD EPYC).", "HSE06 single points in our DFT code, with a search for lower electronic states (94 atoms): 50 s on one H200."]}